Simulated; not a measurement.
{"material": "amorphous Si₀.₉Zn₀.₁O₁.₉ on InGaP₂", "family": "amorphous insulators on silicon, germanium and other cubic channels", "design": {"channel": "InGaP2", "host": "Si", "guest": "Zn", "share": 0.1, "nitrogen": 0}, "what": "one periodic stack of amorphous Si₀.₉Zn₀.₁O₁.₉ and InGaP₂(001), with two interfaces", "formula": "Ga24In24Zn5O109P40Si46", "method": "A stack is periodic, with two abrupt interfaces on InGaP₂(001), and has no native oxide, interlayer, hydrogen or fixed charge. Both of the channel's faces end in Ga and In. The insulator has just enough extra anions to take the electrons of the faces' cut bonds. The channel is an unstrained, ordered cell of eight atoms, and not a random alloy. The insulator was melted and quenched between the faces by the learned potential PET-MAD, with every mass set to 25 u, under restraints that keep the channel whole, its back bonds free of anions, the anions apart and the film unpolarised. Then r²SCAN relaxed it for up to about eight steps at one k-point, with the channel's inner planes held, and lined up the two sides by the potentials at their atoms. The insulator's edges are medians over 6 cells of the glass alone, which PET-MAD quenched and r²SCAN relaxed. They are from PBE0 with 1/ε∞ of exact exchange, in one snapshot of PET-MAD's zero-point and 300 K vibrations. The channel's edges are HSE06's at r²SCAN's lattice, with the valence edge raised as spin–orbit coupling raises r²SCAN's. The code is our DFT code, but for the channel's lattice and spin–orbit shift and the glass's ε∞, which are VASP's.", "check_against_measurements": {"summary": "This method failed its check, against internal photoemission from one group on 12 channels and photoemission from seven groups on silicon. Between channels, a change in the insulator's conduction edge over the channel's valence edge was 0.68 eV off (root mean square), where 0.5 was allowed and predicting no change gives 0.70. A change of insulator was 0.69 eV off for electrons, against 0.64, and 0.87 for holes, against 0.92. Without silica, both were about twice as far off as predicting no change. Against internal photoemission, the conduction edges of insulators other than silica lay 0.5 eV too low on silicon, on average, and 0.5 eV too high on germanium. Barriers for holes were 0.7 eV too high on average, and Al₂O₃'s and HfO₂'s on silicon 0.9 to 2.3 eV too high. Nine of the alloy channels weren't compared, SiGe among them. The channel's gap, which the barrier for electrons subtracts, is unchecked, as are the density, the permittivity and the bonds.", "properties": {}}, "caveats": ["The potential feels no long-range field, and it sets where the ions near the interface end up, and so the interface's dipole. Melting eight pairs again in r²SCAN moved their mean barriers by up to 0.7 eV, and the standard errors leave that out.", "A stack has a gap if r²SCAN gives it over 0.3 eV at its one k-point. The others are averaged in, and the mean is unsound if they are the majority.", "By our own rule, a cell is partly crystallised if its cations' strongest Bragg peak is over half a perfect crystal's. Glassy ones have 0.15 to 0.4 of it, and some lie between.", "The hybrid's gaps of these glasses can miss those of real films by about 2 eV either way. Silica's is 9.9 eV against a measured 8.9 (Afanas'ev and Stesmans, 2000)."], "this_stack": {"electron_barrier_ev": 3.388, "hole_barrier_ev": 3.772, "r2scan_gap_at_one_k_point_ev": 1.078}, "mean_of_all_stacks": {"electron_barrier_ev": 3.067, "hole_barrier_ev": 4.094, "percent_with_a_gap": 100.0}, "partly_crystallised": false, "strongest_bragg_peak_of_the_cations": 0.205, "mean_atom_of_the_channel_faces": {"bonds_to_insulator_anions": 2.125, "bonds_to_insulator_cations": 0.062, "bonds_along_the_face": 0.0, "share_with_under_four_bonds": 0.062}, "largest_force_left_ev_angstrom": 0.032, "quench_ps": 13.8, "structure_from_learned_potential": {"lattice_angstrom": [[11.355, 0.0, 0.0], [0.0, 11.355, 0.0], [0.0, 0.0, 32.467]], "sites_fractional": [["Ga", 0.0041, 0.9852, 0.4275], ["In", 0.2064, 0.2233, 0.4397], ["Ga", 0.0177, 0.5354, 0.4459], ["In", 0.2948, 0.7941, 0.4416], ["Ga", 0.4947, 0.0163, 0.4358], ["In", 0.7425, 0.2365, 0.4274], ["Ga", 0.5261, 0.5202, 0.4178], ["In", 0.7255, 0.7603, 0.4634], ["P", 0.0996, 0.377, 0.398], ["P", 0.3755, 0.1383, 0.3941], ["P", 0.1292, 0.8631, 0.3926], ["P", 0.3825, 0.6376, 0.3915], ["P", 0.6155, 0.3679, 0.3828], ["P", 0.8872, 0.1174, 0.3892], ["P", 0.6198, 0.8743, 0.4011], ["P", 0.885, 0.6462, 0.4017], ["Ga", 0.0009, 0.2546, 0.3494], ["In", 0.2526, 0.0028, 0.3495], ["Ga", 0.9987, 0.7447, 0.3514], ["In", 0.2436, 0.4942, 0.3525], ["Ga", 0.4899, 0.2463, 0.3465], ["In", 0.7441, 0.99, 0.3499], ["Ga", 0.5067, 0.755, 0.3498], ["In", 0.7676, 0.5133, 0.3521], ["P", 0.1144, 0.125, 0.306], ["P", 0.3856, 0.375, 0.306], ["P", 0.1144, 0.625, 0.306], ["P", 0.3856, 0.875, 0.306], ["P", 0.6144, 0.125, 0.306], ["P", 0.8856, 0.375, 0.306], ["P", 0.6144, 0.625, 0.306], ["P", 0.8856, 0.875, 0.306], ["Ga", 0.0, 0.0, 0.2623], ["In", 0.25, 0.25, 0.2623], ["Ga", 0.0, 0.5, 0.2623], ["In", 0.25, 0.75, 0.2623], ["Ga", 0.5, 0.0, 0.2623], ["In", 0.75, 0.25, 0.2623], ["Ga", 0.5, 0.5, 0.2623], ["In", 0.75, 0.75, 0.2623], ["P", 0.1144, 0.375, 0.2186], ["P", 0.3856, 0.125, 0.2186], ["P", 0.1144, 0.875, 0.2186], ["P", 0.3856, 0.625, 0.2186], ["P", 0.6144, 0.375, 0.2186], ["P", 0.8856, 0.125, 0.2186], ["P", 0.6144, 0.875, 0.2186], ["P", 0.8856, 0.625, 0.2186], ["Ga", 0.0, 0.25, 0.1749], ["In", 0.25, 0.0, 0.1749], ["Ga", 0.0, 0.75, 0.1749], ["In", 0.25, 0.5, 0.1749], ["Ga", 0.5, 0.25, 0.1749], ["In", 0.75, 0.0, 0.1749], ["Ga", 0.5, 0.75, 0.1749], ["In", 0.75, 0.5, 0.1749], ["P", 0.1144, 0.125, 0.1311], ["P", 0.3856, 0.375, 0.1311], ["P", 0.1144, 0.625, 0.1311], ["P", 0.3856, 0.875, 0.1311], ["P", 0.6144, 0.125, 0.1311], ["P", 0.8856, 0.375, 0.1311], ["P", 0.6144, 0.625, 0.1311], ["P", 0.8856, 0.875, 0.1311], ["Ga", 0.0008, 0.9988, 0.0897], ["In", 0.2448, 0.2556, 0.0891], ["Ga", 0.0023, 0.4967, 0.0859], ["In", 0.2548, 0.7434, 0.0882], ["Ga", 0.5041, 0.999, 0.0897], ["In", 0.7585, 0.245, 0.0864], ["Ga", 0.5041, 0.4975, 0.0891], ["In", 0.7576, 0.7432, 0.088], ["P", 0.1378, 0.3891, 0.0422], ["P", 0.3788, 0.1199, 0.0494], ["P", 0.1151, 0.872, 0.0489], ["P", 0.399, 0.6287, 0.0429], ["P", 0.6147, 0.3705, 0.044], ["P", 0.8971, 0.1179, 0.0434], ["P", 0.6395, 0.8937, 0.048], ["P", 0.8692, 0.6037, 0.0432], ["Ga", 0.0229, 0.2497, 0.0073], ["In", 0.2461, 0.9962, 0.0049], ["Ga", 0.0022, 0.7312, 0.0126], ["In", 0.3314, 0.4711, 0.9929], ["Ga", 0.5057, 0.2257, 0.0077], ["In", 0.7696, 0.0038, 0.9916], ["Ga", 0.5096, 0.7818, 0.0113], ["In", 0.6744, 0.5296, 0.9933], ["O", 0.1326, 0.2122, 0.5788], ["O", 0.2402, 0.0605, 0.9116], ["O", 0.4998, 0.2601, 0.7445], ["Si", 0.4615, 0.094, 0.6674], ["O", 0.066, 0.0173, 0.5452], ["Si", 0.8664, 0.5779, 0.5251], ["O", 0.1004, 0.9687, 0.7067], ["O", 0.638, 0.5751, 0.4553], ["O", 0.4214, 0.9155, 0.9808], ["Si", 0.7272, 0.7796, 0.8438], ["Si", 0.0747, 0.065, 0.6709], ["O", 0.9359, 0.3058, 0.6436], ["O", 0.5106, 0.4977, 0.9577], ["Si", 0.1691, 0.5828, 0.5917], ["O", 0.9662, 0.5136, 0.4983], ["Si", 0.5631, 0.8741, 0.7026], ["O", 0.3717, 0.8982, 0.8698], ["O", 0.2233, 0.2644, 0.4988], ["O", 0.0883, 0.0925, 0.4635], ["O", 0.3878, 0.9337, 0.464], ["O", 0.8362, 0.7069, 0.508], ["O", 0.6273, 0.3095, 0.9292], ["O", 0.6499, 0.3714, 0.6113], ["O", 0.6469, 0.4627, 0.8485], ["O", 0.0863, 0.4179, 0.6903], ["O", 0.8686, 0.3917, 0.7168], ["O", 0.3125, 0.3585, 0.5665], ["O", 0.4502, 0.3881, 0.8856], ["O", 0.4942, 0.5852, 0.5539], ["Si", 0.502, 0.3725, 0.9328], ["Si", 0.3555, 0.0323, 0.8839], ["O", 0.6589, 0.8154, 0.6731], ["O", 0.0248, 0.4715, 0.966], ["Si", 0.1571, 0.0712, 0.5793], ["O", 0.5552, 0.0136, 0.6924], ["Si", 0.9499, 0.4019, 0.8479], ["Si", 0.3645, 0.2352, 0.7332], ["O", 0.7493, 0.0002, 0.539], ["O", 0.9103, 0.392, 0.8967], ["O", 0.4338, 0.8113, 0.7015], ["O", 0.454, 0.4812, 0.8086], ["O", 0.2842, 0.5994, 0.6178], ["Si", 0.8618, 0.1834, 0.638], ["O", 0.8007, 0.3916, 0.4533], ["O", 0.2096, 0.0071, 0.7817], ["Si", 0.0007, 0.0508, 0.5025], ["O", 0.7924, 0.4953, 0.9472], ["O", 0.0113, 0.8396, 0.8976], ["O", 0.4676, 0.742, 0.9172], ["O", 0.7013, 0.4884, 0.7645], ["O", 0.6177, 0.9089, 0.9399], ["O", 0.8613, 0.8205, 0.835], ["Si", 0.6988, 0.458, 0.4785], ["O", 0.4162, 0.6868, 0.7684], ["Zn", 0.7261, 0.4083, 0.8987], ["Si", 0.9455, 0.4138, 0.6753], ["O", 0.144, 0.1751, 0.9746], ["Si", 0.1847, 0.3118, 0.6831], ["Si", 0.3408, 0.7317, 0.7277], ["O", 0.5985, 0.1388, 0.4631], ["O", 0.0918, 0.6968, 0.8365], ["O", 0.3016, 0.2161, 0.7768], ["O", 0.074, 0.9775, 0.9547], ["Si", 0.604, 0.7689, 0.9279], ["O", 0.7184, 0.2654, 0.7621], ["O", 0.8439, 0.1566, 0.5898], ["O", 0.3375, 0.4625, 0.4949], ["O", 0.901, 0.1516, 0.512], ["Si", 0.3635, 0.7625, 0.8835], ["O", 0.1142, 0.4468, 0.5958], ["Si", 0.2545, 0.5819, 0.4987], ["Si", 0.1397, 0.9176, 0.7511], ["O", 0.8847, 0.5696, 0.5742], ["O", 0.1353, 0.0301, 0.6273], ["O", 0.8997, 0.2915, 0.9726], ["O", 0.5527, 0.2718, 0.8227], ["O", 0.7416, 0.499, 0.5234], ["O", 0.243, 0.5093, 0.941], ["Si", 0.1061, 0.5755, 0.8091], ["O", 0.5136, 0.2206, 0.6542], ["O", 0.956, 0.0318, 0.8351], ["Zn", 0.6131, 0.5066, 0.5822], ["O", 0.074, 0.4624, 0.8395], ["O", 0.0619, 0.667, 0.6101], ["O", 0.6457, 0.3838, 0.6935], ["Si", 0.1192, 0.5699, 0.9503], ["O", 0.9166, 0.5385, 0.6555], ["Zn", 0.4716, 0.7337, 0.5288], ["Si", 0.4054, 0.9637, 0.5832], ["O", 0.6417, 0.8857, 0.8292], ["O", 0.5242, 0.0063, 0.5579], ["O", 0.7366, 0.1998, 0.6599], ["Si", 0.3313, 0.3339, 0.5182], ["Si", 0.5931, 0.2163, 0.7784], ["O", 0.1408, 0.1751, 0.8315], ["Si", 0.0123, 0.1534, 0.8496], ["Si", 0.6906, 0.7558, 0.6288], ["Si", 0.377, 0.6014, 0.8049], ["O", 0.0286, 0.1556, 0.8999], ["O", 0.8329, 0.7322, 0.6288], ["O", 0.5874, 0.0971, 0.9824], ["O", 0.2293, 0.81, 0.7453], ["Si", 0.5158, 0.0003, 0.9547], ["O", 0.1867, 0.5976, 0.5419], ["O", 0.6827, 0.2201, 0.5332], ["O", 0.802, 0.972, 0.7787], ["O", 0.2871, 0.0288, 0.5658], ["O", 0.6231, 0.707, 0.9733], ["O", 0.9146, 0.8154, 0.9753], ["O", 0.9391, 0.9414, 0.4775], ["Si", 0.9132, 0.9252, 0.8053], ["O", 0.0495, 0.6182, 0.9102], ["O", 0.5949, 0.077, 0.786], ["O", 0.9352, 0.2655, 0.8347], ["O", 0.1675, 0.5935, 0.4587], ["O", 0.5886, 0.3676, 0.4818], ["O", 0.1185, 0.1887, 0.692], ["O", 0.4605, 0.0667, 0.9155], ["Si", 0.5155, 0.3968, 0.8414], ["O", 0.2889, 0.3442, 0.7151], ["Si", 0.6336, 0.2996, 0.6521], ["Si", 0.1971, 0.332, 0.5935], ["O", 0.6667, 0.852, 0.5928], ["Si", 0.7335, 0.3814, 0.7321], ["O", 0.358, 0.1249, 0.7015], ["O", 0.2457, 0.3066, 0.6393], ["O", 0.2304, 0.7511, 0.9007], ["Si", 0.7277, 0.5271, 0.8107], ["O", 0.4131, 0.0153, 0.6303], ["O", 0.6977, 0.7421, 0.8918], ["O", 0.1299, 0.6663, 0.9866], ["O", 0.935, 0.0806, 0.6615], ["O", 0.8492, 0.9925, 0.9345], ["O", 0.3522, 0.1034, 0.8417], ["O", 0.4146, 0.3009, 0.9662], ["O", 0.8552, 0.4871, 0.8264], ["O", 0.3397, 0.697, 0.4928], ["O", 0.703, 0.6641, 0.8162], ["Si", 0.1181, 0.1, 0.9329], ["Si", 0.5752, 0.2347, 0.5009], ["O", 0.6075, 0.6427, 0.624], ["O", 0.3927, 0.6712, 0.848], ["O", 0.6102, 0.8294, 0.5117], ["Si", 0.2503, 0.1205, 0.807], ["Si", 0.0952, 0.7303, 0.8845], ["Zn", 0.1458, 0.5648, 0.7224], ["Si", 0.7928, 0.1342, 0.5444], ["Si", 0.6612, 0.9521, 0.7845], ["Si", 0.9098, 0.4119, 0.9474], ["O", 0.4432, 0.2421, 0.517], ["O", 0.0397, 0.5762, 0.7662], ["O", 0.0197, 0.8825, 0.7763], ["O", 0.6102, 0.867, 0.7499], ["Si", 0.9569, 0.9017, 0.9386], ["O", 0.4054, 0.8226, 0.5797], ["Zn", 0.4332, 0.6566, 0.6057], ["O", 0.2859, 0.6222, 0.7047], ["Si", 0.9254, 0.63, 0.6166], ["Si", 0.6373, 0.9186, 0.5503], ["O", 0.2446, 0.5562, 0.8002]]}, "structure_after_r2scan": {"lattice_angstrom": [[11.355, 0.0, 0.0], [0.0, 11.355, 0.0], [0.0, 0.0, 32.467]], "sites_fractional": [["Ga", 0.9977, 0.9848, 0.4253], ["In", 0.2003, 0.2195, 0.439], ["Ga", 0.0119, 0.5347, 0.4449], ["In", 0.2879, 0.793, 0.4401], ["Ga", 0.49, 0.0157, 0.4343], ["In", 0.7407, 0.2351, 0.4277], ["Ga", 0.5222, 0.5176, 0.4174], ["In", 0.7257, 0.7627, 0.462], ["P", 0.0969, 0.3766, 0.3975], ["P", 0.3722, 0.1406, 0.3935], ["P", 0.1246, 0.8622, 0.3917], ["P", 0.3813, 0.6382, 0.3907], ["P", 0.6136, 0.3659, 0.3823], ["P", 0.8843, 0.1194, 0.3878], ["P", 0.617, 0.8743, 0.4006], ["P", 0.8815, 0.6479, 0.401], ["Ga", 0.0008, 0.2547, 0.349], ["In", 0.2512, 0.0018, 0.3498], ["Ga", 0.9964, 0.7436, 0.3507], ["In", 0.2428, 0.4937, 0.3528], ["Ga", 0.4888, 0.2454, 0.3461], ["In", 0.7421, 0.9892, 0.3497], ["Ga", 0.5065, 0.7549, 0.3497], ["In", 0.7653, 0.5123, 0.3523], ["P", 0.1144, 0.125, 0.306], ["P", 0.3856, 0.375, 0.306], ["P", 0.1144, 0.625, 0.306], ["P", 0.3856, 0.875, 0.306], ["P", 0.6144, 0.125, 0.306], ["P", 0.8856, 0.375, 0.306], ["P", 0.6144, 0.625, 0.306], ["P", 0.8856, 0.875, 0.306], ["Ga", 0.0, 0.0, 0.2623], ["In", 0.25, 0.25, 0.2623], ["Ga", 0.0, 0.5, 0.2623], ["In", 0.25, 0.75, 0.2623], ["Ga", 0.5, 0.0, 0.2623], ["In", 0.75, 0.25, 0.2623], ["Ga", 0.5, 0.5, 0.2623], ["In", 0.75, 0.75, 0.2623], ["P", 0.1144, 0.375, 0.2186], ["P", 0.3856, 0.125, 0.2186], ["P", 0.1144, 0.875, 0.2186], ["P", 0.3856, 0.625, 0.2186], ["P", 0.6144, 0.375, 0.2186], ["P", 0.8856, 0.125, 0.2186], ["P", 0.6144, 0.875, 0.2186], ["P", 0.8856, 0.625, 0.2186], ["Ga", 0.0, 0.25, 0.1749], ["In", 0.25, 0.0, 0.1749], ["Ga", 0.0, 0.75, 0.1749], ["In", 0.25, 0.5, 0.1749], ["Ga", 0.5, 0.25, 0.1749], ["In", 0.75, 0.0, 0.1749], ["Ga", 0.5, 0.75, 0.1749], ["In", 0.75, 0.5, 0.1749], ["P", 0.1144, 0.125, 0.1311], ["P", 0.3856, 0.375, 0.1311], ["P", 0.1144, 0.625, 0.1311], ["P", 0.3856, 0.875, 0.1311], ["P", 0.6144, 0.125, 0.1311], ["P", 0.8856, 0.375, 0.1311], ["P", 0.6144, 0.625, 0.1311], ["P", 0.8856, 0.875, 0.1311], ["Ga", 0.9998, 0.9987, 0.0889], ["In", 0.2437, 0.2571, 0.0889], ["Ga", 0.0015, 0.4957, 0.0853], ["In", 0.2522, 0.7457, 0.0874], ["Ga", 0.5041, 0.9989, 0.0894], ["In", 0.7565, 0.2468, 0.0859], ["Ga", 0.5035, 0.4976, 0.0884], ["In", 0.7569, 0.7439, 0.0874], ["P", 0.137, 0.3873, 0.0398], ["P", 0.379, 0.1215, 0.0491], ["P", 0.1113, 0.872, 0.0464], ["P", 0.3969, 0.6284, 0.0418], ["P", 0.613, 0.3713, 0.0421], ["P", 0.8934, 0.1173, 0.042], ["P", 0.6369, 0.8939, 0.0461], ["P", 0.8667, 0.602, 0.042], ["Ga", 0.0225, 0.2451, 0.005], ["In", 0.2436, 0.0019, 0.0049], ["Ga", 0.9991, 0.7287, 0.0098], ["In", 0.3287, 0.4745, 0.9903], ["Ga", 0.5023, 0.2268, 0.0056], ["In", 0.7606, 0.0086, 0.9897], ["Ga", 0.5046, 0.7824, 0.0096], ["In", 0.6727, 0.5326, 0.9912], ["O", 0.1245, 0.2122, 0.5772], ["O", 0.2201, 0.0385, 0.9078], ["O", 0.487, 0.2534, 0.7415], ["Si", 0.4481, 0.0922, 0.6647], ["O", 0.0519, 0.0188, 0.5433], ["Si", 0.8601, 0.5766, 0.5242], ["O", 0.0895, 0.9698, 0.7048], ["O", 0.6363, 0.5762, 0.453], ["O", 0.4131, 0.9161, 0.9798], ["Si", 0.7153, 0.7745, 0.8413], ["Si", 0.0631, 0.0645, 0.6686], ["O", 0.9226, 0.3073, 0.641], ["O", 0.5113, 0.4957, 0.9549], ["Si", 0.159, 0.5835, 0.5892], ["O", 0.9599, 0.5126, 0.4972], ["Si", 0.5505, 0.8726, 0.7], ["O", 0.3775, 0.8974, 0.87], ["O", 0.2101, 0.2656, 0.4978], ["O", 0.0787, 0.0913, 0.462], ["O", 0.3795, 0.9345, 0.4611], ["O", 0.832, 0.7066, 0.5074], ["O", 0.6188, 0.3008, 0.9263], ["O", 0.6381, 0.3697, 0.6089], ["O", 0.6404, 0.455, 0.8466], ["O", 0.0742, 0.4173, 0.6881], ["O", 0.8556, 0.3896, 0.7145], ["O", 0.3049, 0.3571, 0.5646], ["O", 0.4429, 0.3863, 0.8839], ["O", 0.4855, 0.5825, 0.5513], ["Si", 0.4968, 0.3699, 0.9309], ["Si", 0.3433, 0.0288, 0.883], ["O", 0.6484, 0.8169, 0.6706], ["O", 0.0217, 0.4674, 0.9631], ["Si", 0.1455, 0.0707, 0.5772], ["O", 0.5408, 0.012, 0.6899], ["Si", 0.9413, 0.3968, 0.8449], ["Si", 0.351, 0.2305, 0.7309], ["O", 0.7374, 0.0021, 0.5367], ["O", 0.9049, 0.3892, 0.8939], ["O", 0.4223, 0.8084, 0.6975], ["O", 0.4471, 0.4816, 0.807], ["O", 0.275, 0.5996, 0.6146], ["Si", 0.8505, 0.1839, 0.6354], ["O", 0.7964, 0.3928, 0.4519], ["O", 0.1996, 0.9992, 0.7805], ["Si", 0.9881, 0.0503, 0.5002], ["O", 0.7878, 0.4865, 0.9453], ["O", 0.9983, 0.8342, 0.8942], ["O", 0.4562, 0.7287, 0.915], ["O", 0.6884, 0.4837, 0.7626], ["O", 0.597, 0.9083, 0.9334], ["O", 0.8492, 0.8146, 0.8317], ["Si", 0.6938, 0.4589, 0.4769], ["O", 0.4051, 0.6794, 0.7632], ["Zn", 0.7207, 0.3983, 0.897], ["Si", 0.9335, 0.4135, 0.6735], ["O", 0.1408, 0.1621, 0.9719], ["Si", 0.1731, 0.3121, 0.6811], ["Si", 0.329, 0.7284, 0.7235], ["O", 0.5919, 0.1407, 0.4609], ["O", 0.0795, 0.6917, 0.8335], ["O", 0.2889, 0.208, 0.7743], ["O", 0.0496, 0.9717, 0.9531], ["Si", 0.5909, 0.7666, 0.925], ["O", 0.7056, 0.2605, 0.7591], ["O", 0.836, 0.1585, 0.5869], ["O", 0.3259, 0.462, 0.4923], ["O", 0.8869, 0.1514, 0.5081], ["Si", 0.3565, 0.7609, 0.8808], ["O", 0.1051, 0.4472, 0.5923], ["Si", 0.2464, 0.5834, 0.4969], ["Si", 0.1284, 0.9142, 0.7487], ["O", 0.8762, 0.566, 0.5733], ["O", 0.1241, 0.0286, 0.625], ["O", 0.9015, 0.2832, 0.9686], ["O", 0.5387, 0.2695, 0.8196], ["O", 0.7345, 0.4994, 0.5219], ["O", 0.2401, 0.5078, 0.938], ["Si", 0.0969, 0.5708, 0.8063], ["O", 0.5009, 0.2183, 0.6513], ["O", 0.9428, 0.0265, 0.8325], ["Zn", 0.6025, 0.5053, 0.5805], ["O", 0.0656, 0.4557, 0.8357], ["O", 0.0518, 0.6672, 0.6078], ["O", 0.633, 0.3807, 0.6912], ["Si", 0.1155, 0.5667, 0.9478], ["O", 0.9065, 0.5395, 0.6542], ["Zn", 0.4674, 0.7312, 0.5265], ["Si", 0.3932, 0.9622, 0.5802], ["O", 0.6299, 0.8798, 0.8263], ["O", 0.5115, 0.0053, 0.5545], ["O", 0.724, 0.1971, 0.6566], ["Si", 0.3202, 0.3345, 0.5162], ["Si", 0.5802, 0.212, 0.7759], ["O", 0.1264, 0.17, 0.8284], ["Si", 0.9993, 0.1475, 0.8476], ["Si", 0.6801, 0.7568, 0.6265], ["Si", 0.3681, 0.6, 0.8016], ["O", 0.017, 0.1483, 0.8977], ["O", 0.8225, 0.7328, 0.626], ["O", 0.581, 0.0954, 0.9796], ["O", 0.2178, 0.8069, 0.7414], ["Si", 0.504, 0.0011, 0.9524], ["O", 0.1762, 0.6006, 0.5394], ["O", 0.6717, 0.2222, 0.5312], ["O", 0.7897, 0.9669, 0.7756], ["O", 0.2743, 0.0265, 0.5626], ["O", 0.6157, 0.7096, 0.9708], ["O", 0.9047, 0.7984, 0.9712], ["O", 0.9274, 0.9411, 0.4745], ["Si", 0.9007, 0.9203, 0.8024], ["O", 0.046, 0.614, 0.9075], ["O", 0.5832, 0.073, 0.784], ["O", 0.9225, 0.2601, 0.8325], ["O", 0.1602, 0.5974, 0.4567], ["O", 0.5821, 0.3695, 0.479], ["O", 0.1062, 0.1892, 0.6887], ["O", 0.4389, 0.0748, 0.9166], ["Si", 0.5065, 0.3944, 0.8395], ["O", 0.2763, 0.3415, 0.7138], ["Si", 0.6209, 0.2971, 0.6496], ["Si", 0.1887, 0.3327, 0.5916], ["O", 0.6557, 0.8531, 0.5904], ["Si", 0.7205, 0.3777, 0.7299], ["O", 0.343, 0.123, 0.698], ["O", 0.2359, 0.3108, 0.6376], ["O", 0.221, 0.7541, 0.8956], ["Si", 0.7181, 0.5215, 0.8087], ["O", 0.4013, 0.0144, 0.627], ["O", 0.686, 0.7386, 0.8892], ["O", 0.1271, 0.6632, 0.9839], ["O", 0.9238, 0.0806, 0.6585], ["O", 0.8283, 0.9782, 0.9318], ["O", 0.338, 0.0994, 0.8407], ["O", 0.4087, 0.3024, 0.9649], ["O", 0.8472, 0.4816, 0.8229], ["O", 0.3347, 0.6957, 0.4907], ["O", 0.6917, 0.658, 0.8141], ["Si", 0.1036, 0.0872, 0.9307], ["Si", 0.5658, 0.237, 0.4983], ["O", 0.5972, 0.6438, 0.6213], ["O", 0.3838, 0.6776, 0.8427], ["O", 0.6032, 0.8297, 0.5091], ["Si", 0.2378, 0.1146, 0.8054], ["Si", 0.0854, 0.7274, 0.8814], ["Zn", 0.1352, 0.5643, 0.7197], ["Si", 0.7816, 0.1357, 0.5421], ["Si", 0.649, 0.9479, 0.7822], ["Si", 0.9071, 0.4064, 0.9449], ["O", 0.4321, 0.2436, 0.5123], ["O", 0.0306, 0.5721, 0.7634], ["O", 0.0075, 0.8789, 0.7732], ["O", 0.5964, 0.8645, 0.7472], ["Si", 0.9395, 0.8908, 0.9358], ["O", 0.395, 0.8213, 0.5766], ["Zn", 0.4239, 0.6568, 0.603], ["O", 0.272, 0.6214, 0.6994], ["Si", 0.9157, 0.63, 0.6151], ["Si", 0.6262, 0.9192, 0.548], ["O", 0.236, 0.5536, 0.7976]]}, "definitions": "The barrier for holes is the channel's valence edge less the insulator's, and that for electrons is the insulator's conduction edge less the channel's. By our own rule, the glass's valence edge passes over one filled level for every 20 anions, which in oxides usually puts it 0.2 to 0.7 eV under the highest, and with nitrogen can put it further. Its conduction edge passes over up to as many empty levels that are spread over fewer than ten atoms.", "run_times": ["r²SCAN and HSE06 on the channel's crystal in our DFT code (8 atoms): 85 s on 16 vCPUs (Intel Xeon).", "melt, quench and vibrations of the glass with PET-MAD, 6 runs (116 atoms): 1,247 to 2,965 s each on 4 vCPUs (AMD EPYC, Intel Xeon).", "r²SCAN relaxation of the glass in our DFT code, 6 runs (116 atoms): 167 to 259 s each on 16 vCPUs (AMD EPYC, Intel Xeon).", "levels of the glass in our DFT code, once with HSE06 and twice with dielectric-dependent PBE0, 6 runs (116 atoms): 216 to 389 s each on 16 vCPUs (AMD EPYC, Intel Xeon).", "melt and quench of the insulator on the channel with PET-MAD, 10 runs (248 atoms): 866 to 2,378 s each on 16 vCPUs (AMD EPYC, Intel Xeon).", "r²SCAN relaxation of the stack in our DFT code, 10 runs (248 atoms): 156 to 440 s each on 16 vCPUs (AMD EPYC, Intel Xeon)."]}